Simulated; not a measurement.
{"formula": "HgAl2Se4", "space_group": "I-4", "property": "point defect", "of": {"defect": "La on Hg's site"}, "method": {"name": "r²SCAN supercell at one k-point, searched from several starting structures in PBEsol, corrected for its size, and set against HSE06's band edges", "program": "VASP 6.6.1, with our DFT code for the band edges and the permittivity, and pydefect 0.10.1 for the correction"}, "notes": ["Charges from +1 to −1 were calculated, in a supercell of 56 atoms whose images lie 11.6 Å apart. There, at one mean-value k-point, away from Γ, VASP relaxed eleven defect structures with PBEsol, and then, with r²SCAN, the best at each charge that the defect held. A relaxation stops, often at its first step in the second functional, once it is predicted to gain under 4 meV more in the first or 8 meV in the second, and that gain is counted. One that runs out of steps may have up to 50 meV left. The size correction (after Kumagai and Oba) uses a static permittivity of 10.0 to 11.5 by axis.", "The band edges are HSE06's, by our DFT code, 2.4 eV apart. Aligned by the mean electrostatic potential, HSE06's valence-band top lies 0.31 eV below r²SCAN's, and its conduction-band bottom 0.17 eV above r²SCAN's, whose gap is 1.93 eV with the supercell's settings. These values leave out spin–orbit coupling, which narrows the ground state's gap by 0.12 eV. Unless it is said below, a deep level stays put while those edges move, so its depth changes by that edge's shift.", "Only the nearest neighbours are listed, so longer bonds may be left out.", "The remaining notes are on the crystal's structure and ground state.", "The gap in r²SCAN is typically 20 to 30% too narrow, by our tests.", "With spin–orbit coupling a gap in r²SCAN is usually too narrow, so it needn't be nearer the real one than the gap without."], "caution": "Some of these results are doubtful; see the notes after them.", "structure": {"cell": {"a": 5.811, "c": 10.819}, "sites": [["Hg", "2a", 0, 0, 0], ["Al", "2b", 0, 0, 0.5], ["Al", "2c", 0, 0.5, 0.25], ["Se", "8g", 0.2279, 0.2307, 0.6377]], "relaxed_in": "r²SCAN", "starting_structure": "a measured one from the Crystallography Open Database"}, "values": {"stable_charges": null, "transition_levels": null, "formation_energy_with_fermi_level_at_valence_band_top_eV": null, "formation_energy_with_fermi_level_in_mid_gap_eV": null}, "ground_state": {"method": "r²SCAN", "program": "our DFT code", "energy_above_hull_meV_per_atom": 0, "magnetic_order": "none"}, "notes_on_the_results": {"notes": ["The defect's levels aren't settled, since at a charge of −1 the whole cell rearranged. Started from the same rearrangement, the perfect supercell gains nothing that matters in PBEsol, so the rearrangement is the defect's own, and reaches too far for this cell.", "The study goes on without counting those runs of the defect, so none of the numbers below is settled. That leaves no calculated state at a charge of −1, though one there may be stable. It may lie far lower, so any formation energy below may be far too high, and any charge beyond those that were calculated is a guess. As the Fermi level rises through the gap, the defect's charge goes from +1 to 0. (+1/0) lies 2.34 eV above the valence-band top and 0.07 eV below the conduction-band bottom: its electron traps itself on a single Hg (one with 4 Se neighbours), though it is at the point of spreading. That comes from the closed shell's own orbital, counted from the band edge, which avoids the self-interaction that spreads such a carrier. This level moves with that edge, so HSE06's shift is no part of its depth. In our tests an electron that spreads this far over its neighbours came out up to 1 eV deeper than in HSE06, where that charge often wasn't stable.", "At a charge of +1, it has 4 Se at 2.84 to 3.00 Å, where Hg had 4 Se at 2.68 Å, and lies 0.7 Å off the site. At a charge of 0 the defect has the trapped electron. 40% of its orbital is on one Hg, with 42% in all on four Se nearby. The Hg's 4 bonds to Se, of 2.65 to 2.70 Å, lengthen by between 0.13 and 0.22 Å. The Hg moves 0.22 Å relative to those neighbours.", "Formation energy, not settled: 1.02 eV with the Fermi level in mid-gap (−0.18 eV at the valence-band top and 2.16 eV at the conduction-band bottom), under the conditions of growth that favour the defect most, with chemical potentials, counted from the elements at 0 K, of −4.83 eV for La and 0.00 eV for Hg, in equilibrium with elemental Hg, solid Al₂Se₃ from the Materials Project and solid La₉Al₅Se₂₁ from the Materials Project. Where the energy is below zero, the defect would form until it had moved the Fermi level.", "At a charge of −1 at least one starting structure didn't settle, or rearranged the whole cell, and is left out. Where La has a partly filled d or f shell, its levels are less sure, since r²SCAN misplaces such a shell.", "These further numbers aren't settled. A state at a charge of −1 isn't counted, since the whole cell rearranged. If it is counted, then by r²SCAN's own states, at +1 and −1, without the trapped one, (+1/−1) lies 0.07 eV below the conduction-band bottom. The distortion that traps the electron costs 0.54 eV, so that its light would peak at 1.80 eV.", "The remaining notes are on the crystal's structure and ground state.", "Learned potentials relaxed some other structures of this formula and put them higher, and DFT didn't calculate them, so one may still be lower."], "on_the_method": {"known_error": "Twenty donors' levels were 0.15 eV from measured ones on average, but the seven deeper than 0.1 eV were 0.4 off and the worst 1.4; formation energies were 0.5 eV off for Schottky and Frenkel pairs, nearly all in halides, and a like calculation of neutral oxygen vacancies was 0.8 eV off."}}, "run_times": {"this_property": ["Our DFT code, r²SCAN single point (7 atoms, 4×4×4 k-mesh): 8 s on 4 vCPUs (Intel Xeon).", "Our DFT code, HSE06 single point with band energies (7 atoms, 4×4×4 k-mesh, bands at 1 k-point): 36 s on 16 vCPUs (Intel Xeon).", "Our DFT code, r²SCAN single point with band energies (7 atoms, 5×5×5 k-mesh, bands at 4 k-points): 9 s on 4 vCPUs (Intel Xeon).", "Our DFT code, r²SCAN DFPT Γ-point phonons, permittivity and Born charges with their ground state (7 atoms, 75 k-points, 7×7×7 k-mesh for the density and further k-points of its own for the field's response): 49 s on 16 vCPUs (AMD EPYC).", "pydefect, finite-size charge corrections, 15 runs: 2 to 3 s each on 4 vCPUs (AMD EPYC), summing to 31 s.", "Its runs, timed or not, include those on the perfect crystal, and any on an element, but not those behind its hull of competing phases."]}}